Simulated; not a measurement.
{"formula": "Mg11In13", "space_group": "Cmmm", "property": "electric field gradients and quadrupole couplings", "method": {"name": "r²SCAN", "program": "dft", "known_error": "In our tests on 74 crystals, 83 quadrupole couplings of various elements lay typically 10% from the measured ones, and within 25% four times in five, though small ones can be far off."}, "notes": ["The gradients are for atoms at rest. Vzz is the tensor's principal value of largest size. A coupling is the size of eQVzz/h, for the isotope's tabulated quadrupole moment Q (Stone, IAEA, INDC(NDS)-0833, 2021). A site's number counts its element's sites in the structure's order.", "Spin–orbit coupling is left out, which can move the gradients at and beside In. In our tests it moved some heavy elements' by next to nothing, and Bi's in Bi₂Se₃ by over half."], "caution": "Some of these results are doubtful; see the notes after them.", "values": {"sites": {"Mg1": {"Vzz_1e21_V_per_m2": null}, "Mg2": {"Vzz_1e21_V_per_m2": null}, "Mg3": {"Vzz_1e21_V_per_m2": -0.21, "asymmetry": 0.22, "isotope": "25Mg", "quadrupole_coupling_size_MHz": 1.02, "highest_NQR_line_MHz": 0.303}, "Mg4": {"Vzz_1e21_V_per_m2": -0.26, "asymmetry": 0.96, "isotope": "25Mg", "quadrupole_coupling_size_MHz": 1.25, "highest_NQR_line_MHz": 0.332}, "Mg5": {"Vzz_1e21_V_per_m2": 0.27, "asymmetry": 0.25, "isotope": "25Mg", "quadrupole_coupling_size_MHz": 1.28, "highest_NQR_line_MHz": 0.38}, "In1": {"Vzz_1e21_V_per_m2": 3.18, "asymmetry": 0.58, "Vzz_axis": "along c (towards a neighbouring In)", "isotope": "115In", "quadrupole_coupling_size_MHz": 59.4, "highest_NQR_line_MHz": 9.62}, "In2": {"Vzz_1e21_V_per_m2": -3.75, "asymmetry": 0.31, "Vzz_axis": "along a", "isotope": "115In", "quadrupole_coupling_size_MHz": 69.9, "highest_NQR_line_MHz": 11.6}, "In3": {"Vzz_1e21_V_per_m2": -3.5, "asymmetry": 0.01, "Vzz_axis": "along a", "isotope": "115In", "quadrupole_coupling_size_MHz": 65.4, "highest_NQR_line_MHz": 10.9}, "In4": {"Vzz_1e21_V_per_m2": -3.07, "asymmetry": 0.04, "Vzz_axis": "along a", "isotope": "115In", "quadrupole_coupling_size_MHz": 57.3, "highest_NQR_line_MHz": 9.55}}}, "structure": {"cell": {"a": 17.766, "b": 19.424, "c": 3.201}, "sites": [["Mg", "2a", 0, 0, 0], ["Mg", "4g", 0.2411, 0, 0], ["Mg", "4i", 0, 0.1725, 0], ["Mg", "4i", 0, 0.349, 0], ["Mg", "8p", 0.2423, 0.1694, 0], ["In", "2c", 0.5, 0, 0.5], ["In", "8q", 0.1205, 0.0849, 0.5], ["In", "8q", 0.122, 0.2549, 0.5], ["In", "8q", 0.1411, 0.4146, 0.5]], "relaxed_in": "r²SCAN", "starting_structure": "a guess, made by putting other elements into another crystal's structure, and relaxing or resizing it with learned potentials"}, "ground_state": {"method": "r²SCAN", "program": "dft", "energy_above_hull_meV_per_atom": 5, "magnetic_order": "none"}, "notes_on_the_results": {"notes": ["In 10²¹ V/m², Vzz comes out as −0.22 (asymmetry 0.06) at Mg1 and −0.16 (asymmetry 0.69) at Mg2. That isn't given as a value, since it changes much with the k-points.", "At In1, a coarser mesh of k-points changes the gradient by 10%.", "At In2, a coarser mesh of k-points changes the gradient by 11%.", "At In3, a coarser mesh of k-points changes the gradient by 8%.", "At In4, a coarser mesh of k-points changes the gradient by 11%.", "By Löwdin's projections, In1's p orbital along the axis of Vzz holds 0.69 electrons, and the two across it 0.75 each on average; In2's p orbital along the axis of Vzz holds 1.11 electrons, and the two across it 0.84 each on average; In3's p orbital along the axis of Vzz holds 1.11 electrons, and the two across it 0.82 each on average. These counts move charge from anions to cations, so they compare only between sites with like neighbours, and to about 0.03 electron. In our tests such counts followed large changes of a gradient, but not always those of about 10%.", "At Mg3, Mg4 and Mg5, a coarser mesh of k-points may change the gradient by up to a quarter, or by 0.04 × 10²¹ V/m² where it is small.", "Where the asymmetry is near 1, Vzz's sign and axis say little."]}, "run_times": {"this_property": ["r²SCAN single point with electric field gradients, 2 runs (24 atoms): 19 s (360 k-points) and 31 s (162 k-points) on 16 vCPUs.", "r²SCAN single point (24 atoms, 160 k-points): 18 s on 16 vCPUs (AMD EPYC).", "Together these used 18 vCPU-minutes."]}}